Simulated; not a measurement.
{"formula": "Mg2In", "space_group": "Pnma", "property": "Bader charges", "method": {"name": "r²SCAN, with Bader's analysis of the density", "program": "our DFT code", "known_error": "In our tests on over 100 crystals, our DFT code's and VASP's mean charges of an element differed by 0.01 e in the median, and by about 0.3 e at most, in perchlorates, where our DFT code's match a calculation with all the electrons."}, "notes": ["Sites are numbered by element in the order of the structure's list, and are given only where an element's atoms differ by 0.05 e or more.", "A Bader charge is not an oxidation state: in a salt it's usually smaller, and in an alloy it also counts how the atoms share the space.", "Our own script averages the atoms' charges, and gives any maximum of the density on a bond between two like atoms of a non-metal or metalloid to those atoms.", "Electrons between the atoms, as in an electride, count as an atom's unless the density has a maximum there."], "structure": {"cell": {"a": 6.333, "b": 4.557, "c": 9.349}, "sites": [["Mg", "4c", 0.0918, 0.25, 0.2353], ["Mg", "4c", 0.1454, 0.25, 0.5742], ["In", "4c", 0.1578, 0.25, 0.9036]], "relaxed_in": "r²SCAN", "starting_structure": "a calculated one from the Alexandria database"}, "values": {"mean_charges_e": {"Mg": 1.29, "In": -2.58}, "charges_of_unlike_sites_e": {"Mg1": 1.25, "Mg2": 1.32}, "mean_basin_volumes_Å3": {"Mg": 9.5, "In": 48.4}}, "ground_state": {"method": "r²SCAN", "program": "our DFT code", "energy_above_hull_meV_per_atom": 11, "magnetic_order": "none"}, "notes_on_the_results": {"notes": ["The remaining notes are on the crystal's structure and ground state.", "The crystal lies 11 meV per atom above another structure of this formula, one from the Materials Project in space group P-62m."]}, "run_times": {"this_property": ["Our DFT code, r²SCAN single point with Bader charges (12 atoms, 320 k-points): 49 s on 4 vCPUs (Intel Xeon)."]}}